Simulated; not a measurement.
{"formula": "ScB2", "space_group": "P6/mmm", "property": "relaxed structure and ground state", "method": {"name": "revPBE", "program": "dft", "in_general": "The crystal is relaxed with density functional theory in a plane-wave PAW code, using revPBE, a GGA functional, with spin. DFT starts from a learned potential's guess (PET-MAD or PET-OMat) where that lies near the starting structure, and from the starting structure too where the guess goes far. A few collinear magnetic orders are tried wherever a moment survives, and the relaxation keeps the starting symmetry unless such an order lowers it. All this is at 0 K, for perfectly ordered crystals, without zero-point energy, spin–orbit coupling, a Hubbard U or long-range dispersion forces."}, "structure": {"cell": {"a": 3.157, "c": 3.545}, "sites": [["Sc", "1a", 0, 0, 0], ["B", "2d", "1/3", "2/3", 0.5]], "relaxed_in": "revPBE", "starting_structure": "a measured one from the Crystallography Open Database", "before_relaxation": {"space_group": "P6/mmm", "cell": {"a": 3.15, "c": 3.52}, "sites": [["Sc", "1a", 0, 0, 0], ["B", "2d", "1/3", "2/3", 0.5]]}}, "values": {"volume_Å3_per_atom": 10.2, "density_g_per_cm3": 3.61, "formation_energy_eV_per_atom": -0.822, "band_gap_eV": 0.0, "magnetic_order": "none"}, "measured": ["Measured at an unlisted temperature: a = 3.150 Å and c = 3.520 Å (Inorganic Materials (USSR) 3, 1304, 1967; COD 1510831). The relaxed volume is 1.2% larger."], "notes_on_the_results": {"notes": ["Relaxed ScB₂: space group P6/mmm, 3 atoms in the primitive cell, 10.20 Å³ per atom, 3.61 g/cm³", "Neighbours: Sc has 12 B at 2.54 Å and 8 Sc (6 at 3.16 and 2 at 3.55 Å). B has 3 B at 1.82 Å and 6 Sc at 2.54 Å.", "Formation energy: −0.822 eV per atom, from hcp Sc (space group P6_3/mmc, ferromagnetic in revPBE, unlike the real metal) and α-rhombohedral B (space group R-3m).", "Magnetism: no moments. No lower state came from starting with parallel spins.", "Band gap (revPBE): none, so it is a metal. The density of states at the Fermi level, averaged over about 0.1 eV, is 0.32 per eV per atom."]}, "run_times": {"this_calculation": ["revPBE single point, 4 runs (3 atoms): from 1 s (448 k-points, spin-polarised) to 3 s (1,210 k-points, spin-polarised, light settings) on 4 vCPUs, summing to 6 s.", "revPBE relaxation, 2 runs (3 atoms, 5 steps): 3 s (1,584 k-points) and 9 s (8,379 k-points) on 4 vCPUs (AMD EPYC).", "revPBE single point with band energies (3 atoms, 1,617 k-points, bands at 500 k-points): 2 s on 4 vCPUs (AMD EPYC).", "Together these used 80 vCPU-seconds."]}}